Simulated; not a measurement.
{"formula": "Eu2Pd2In", "space_group": "C2/c", "property": "Bader charges", "method": {"name": "r²SCAN, with Bader's analysis of the density", "program": "our DFT code", "known_error": "In our tests on over 100 crystals, our DFT code's and VASP's mean charges of an element differed by 0.01 e in the median, and by about 0.3 e at most, in perchlorates, where our DFT code's match a calculation with all the electrons."}, "notes": ["A Bader charge is not an oxidation state: in a salt it's usually smaller, and in an alloy it also counts how the atoms share the space.", "Our own script averages the atoms' charges, and gives any maximum of the density on a bond between two like atoms of a non-metal or metalloid to those atoms.", "Electrons between the atoms, as in an electride, count as an atom's unless the density has a maximum there.", "The remaining notes are on the crystal's structure and ground state.", "r²SCAN puts Eu's filled 4f levels too high, which narrows the gap of a compound of divalent Eu or closes it, and its volume can be 5% too small.", "r²SCAN can choose the wrong magnetic order in a metal."], "caution": "The crystal's structure or ground state is in some doubt; see the notes after the results.", "structure": {"cell": {"a": 10.294, "b": 5.865, "c": 8.267, "beta": 104.8}, "sites": [["Eu", "8f", 0.1475, 0.1462, 0.1475], ["Pd", "8f", 0.1352, 0.363, 0.5024], ["In", "4e", 0, 0.65, 0.25]], "relaxed_in": "r²SCAN", "starting_structure": "a calculated one from the Materials Project"}, "values": {"mean_charges_e": {"Eu": 1.24, "Pd": -1.08, "In": -0.31}, "mean_basin_volumes_Å3": {"Eu": 21.4, "Pd": 25.5, "In": 27.0}}, "ground_state": {"method": "r²SCAN", "program": "our DFT code", "energy_above_hull_meV_per_atom": 0, "magnetic_order": "ferromagnetic"}, "notes_on_the_results": {"notes": ["The remaining notes are on the crystal's structure and ground state.", "Learned potentials relaxed some other structures of this formula and put them higher, and DFT didn't calculate them, so one may still be lower."]}, "run_times": {"this_property": ["Our DFT code, r²SCAN single point with Bader charges (10 atoms, 400 k-points, spin-polarised): 73 s on 16 vCPUs (AMD EPYC)."]}}